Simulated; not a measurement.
{"formula": "La3Ni3Ru", "space_group": "C2/m", "property": "Mössbauer parameters", "of": {"nucleus": "99Ru"}, "method": {"name": "r²SCAN", "program": "dft", "known_error": "In our tests its isomer shifts missed 11 measured ones by 0.06 mm/s on average, of a range of 1.9."}, "notes": ["The parameters are for atoms at rest. Velocities are for the γ ray of 89.4 keV. The coupling is eQVzz, for the excited level's tabulated quadrupole moment Q of +231 mb (Stone, IAEA, INDC(NDS)-0833, 2021).", "The isomer shift is against Ru metal, from the density at the nucleus by a straight line that is fitted to the measured shifts of 11 sites. Four of those are complex ions, which we calculated in salts of our own choice. We haven't compared this nucleus's calculated couplings with measured ones."], "structure": {"cell": {"a": 10.787, "b": 4.087, "c": 14.531, "beta": 107.25}, "sites": [["La", "4i", 0.0522, 0, 0.274], ["La", "4i", 0.1694, 0, 0.5767], ["La", "4i", 0.3155, 0, 0.9056], ["Ni", "4i", 0.0454, 0, 0.9364], ["Ni", "4i", 0.345, 0, 0.2814], ["Ni", "4i", 0.4614, 0, 0.5717], ["Ru", "4i", 0.4046, 0, 0.134]], "relaxed_in": "r²SCAN", "starting_structure": "a calculated one from the Alexandria database"}, "values": {"sites": {"Ru": {"isomer_shift_mm_per_s": 0.2, "quadrupole_coupling_mm_per_s": -0.09, "Vzz_1e21_V_per_m2": -1.17, "asymmetry": 0.43, "Vzz_axis": "towards a neighbouring Ni"}}}, "ground_state": {"method": "r²SCAN", "program": "dft", "energy_above_hull_meV_per_atom": 75, "magnetic_order": "none"}, "notes_on_the_results": {"notes": ["By Löwdin's projections, Ru's d orbitals hold 7.57 electrons, and dxy + dx²−y² − (dxz + dyz)/2 − dz² is +0.14, with z along the axis of Vzz. These counts move charge from anions to cations, so they compare only between sites with like neighbours, and to about 0.03 electron. A positive imbalance makes Vzz more positive, but uneven p orbitals, which aren't counted, often outweigh it."]}, "run_times": {"this_property": ["r²SCAN single point with electric field gradients, 2 runs (14 atoms): 18 s (288 k-points) and 90 s (800 k-points) on 16 vCPUs.", "r²SCAN single point (14 atoms, 288 k-points): 28 s on 16 vCPUs (AMD EPYC).", "Together these used 36 vCPU-minutes."]}}